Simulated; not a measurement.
{"formula": "FeRh5Pd2", "space_group": "I4/mmm", "property": "magnetic moments under pressure", "method": {"name": "r²SCAN, from cells of slightly less and more volume with the shape and atoms relaxed, at 0 K", "program": "dft", "known_error": "In our tests of r²SCAN on three strongly magnetic metals, the net moment's fall with pressure was within 12% of the measured one in two of them, but three times too small in YFe₂, and in 29 crystals whose d ln m/d ln V was 1 or more, another meta-GGA found no magnetic order in half, and typically differed by a factor of two in the rest."}, "notes": ["The remaining notes are on the crystal's structure and ground state.", "r²SCAN puts the magnetic metals Cr, Fe and Co too low in energy beside many of their compounds, so one that has been made can seem unstable, most of all where that element is among its competing phases.", "r²SCAN can give a metal moments that are too large, or that the real one lacks, and can choose the wrong order."], "values": {"log_moment_slope_with_log_volume": 1.42, "hydrostatic_bulk_modulus_GPa": 232}, "structure": {"cell": {"a": 3.808, "c": 15.355}, "sites": [["Fe", "2a", 0, 0, 0], ["Rh", "2b", 0, 0, 0.5], ["Rh", "8g", 0, 0.5, 0.1199], ["Pd", "4e", 0, 0, 0.2517]], "relaxed_in": "r²SCAN", "starting_structure": "a calculated one from the Alexandria database"}, "ground_state": {"method": "r²SCAN", "program": "dft", "energy_above_hull_meV_per_atom": 61, "magnetic_order": "ferromagnetic"}, "notes_on_the_results": {"notes": ["With 2% less and more volume (steps of 0.02 in ln V), and the shape and atoms relaxed, in the same magnetic order, the pressure changes by +4.87 and −4.39 GPa, which is a bulk modulus of 232 GPa. Each 1% of volume changes a by 0.31% and c by 0.38%.", "The integral of the spin density's size, which is 0.72 μB per atom, changes by −2.80% when squeezed and by +2.87% when stretched, so d ln m/d ln V is 1.42. The net moment changes by −0.151 and +0.154 μB per formula unit."]}, "run_times": {"this_property": ["r²SCAN relaxation in a fixed cell, 5 runs (8 atoms, 800 k-points, spin-polarised): from 11 s (3 steps) to 23 s (2 steps) on 16 vCPUs, summing to 88 s."]}}